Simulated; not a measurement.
{"formula": "K4SrCl6", "space_group": "R-3c", "property": "refractive index and optical absorption", "method": {"name": "r²SCAN+rVV10 by independent particles, moved to HSE06's gap, without excitons, local fields, phonons or spin–orbit coupling", "program": "dft", "known_error": "In our tests on 54 crystals with direct gaps over 1.2 eV, it missed the refractive index measured below the gap by 3% on average, while Abbe numbers were about a quarter too high, and absorption near the edge was often only half the measured."}, "notes": ["The onsets rest on HSE06's gap, which is too narrow in such halides, and leave out excitons, which lower a real edge and so take back part of that error. In our tests on five, that gap lay from 1.5 eV under the measured edge of absorption to 0.3 above it.", "The remaining notes are on the crystal's structure and ground state.", "The gap of a halide in r²SCAN+rVV10 is typically 25 to 35% too narrow, by our tests."], "values": {"refractive_index_at_long_wavelengths": 1.58, "electronic_permittivity": 2.51, "refractive_index_at_589_nm": 1.6, "refractive_index_at_589_nm_by_polarisation": {"across c": 1.6, "along c": 1.61}, "birefringence_at_long_wavelengths": 0.005, "birefringence_at_589_nm": 0.006, "abbe_number": 49, "onset_of_direct_absorption_at_1_per_μm_eV": 6.51, "onset_above_band_gap_eV": 0.06, "onset_of_direct_absorption_at_10_per_μm_eV": 7.34, "direct_absorption_at_589_nm_per_μm": 0, "efficiency_of_an_ideal_solar_cell_0.5_μm_thick_by_direct_absorption_percent": 0.0}, "structure": {"cell": {"a": 12.314, "c": 15.117}, "sites": [["K", "6a", 0, 0, 0.25], ["K", "18e", 0.3747, 0, 0.25], ["Sr", "6b", 0, 0, 0], ["Cl", "36f", 0.0315, 0.1995, 0.3903]], "relaxed_in": "r²SCAN+rVV10", "starting_structure": "a calculated one from the Alexandria database"}, "ground_state": {"method": "r²SCAN+rVV10", "program": "dft", "energy_above_hull_meV_per_atom": 45, "magnetic_order": "none"}, "notes_on_the_results": {"notes": ["Every transition is moved up by 0.76 eV, which makes the least direct gap 6.49 eV, as in HSE06. The band gap in HSE06 is 6.45 eV, and without phonons nothing is absorbed between the two.", "The transition across r²SCAN+rVV10's least direct gap, at Γ, is allowed: its Kane energy 2|p|²/m is 4.63 eV, as a mean over polarisations (5.8 across c and 2.4 along c). That is summed over the 3 transitions within about 0.03 eV of the lowest.", "The polarisations' onsets lie close together: their spread, from where one reaches 1 per μm to where all do, is 0.05 eV.", "Up to 13 eV, the mean ε₂, smoothed by 0.1 eV, has peaks of 3.3 at 8.5 eV, 3.4 at 10.1 eV and 3.4 at 11.4 eV."]}, "run_times": {"this_property": ["HSE06 single point with band energies (22 atoms, 3×3×3 k-mesh, bands at 4 k-points): 41 s on 32 vCPUs (Intel Xeon).", "r²SCAN+rVV10 single point with independent-particle optics (22 atoms, 32 k-points, 224 bands, k·p interpolation between the k-points): 2.4 min on 4 vCPUs (Intel Xeon).", "r²SCAN+rVV10 single point with independent-particle optics (22 atoms, 32 k-points, 1 k-point for the optics, 82 empty bands): 58 s on 4 vCPUs (Intel Xeon).", "Together these used 35 vCPU-minutes."]}}